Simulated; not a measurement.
{"title": "The residual resistivity of CuAl2 (θ phase) with F between the sites, 2.9 for each 100 of all its sites", "composition, at.%": {"Cu": 32.4, "Al": 64.8, "F": 2.8}, "the perfect crystal": "CuAl2 (θ phase), I4/mcm (140)", "series": ["The residual resistivity of CuAl2 (θ phase) with F between the sites", "The residual resistivity of CuAl2 (θ phase) with defects, about 3 for each 100 of all the crystal's sites", "The residual resistivity of conductors with F between the sites, about 3 for each 100 of all the crystal's sites"], "method": "The Kubo–Greenwood formula, summed by our own script on the levels and velocities of plane-wave PAW DFT in VASP 6.6.1, in r²SCAN, PBEsol and LDA, all on structures that PBEsol relaxed at 520 eV on 2×2×2 k-points. Each method has one self-consistent run on each cell, on 8 other inequivalent k-points, at 400 eV, with a Gaussian smearing of 0.1 eV and the PBE PAW datasets F, Al and Cu. The runs have no spin, and no moments were tried. A periodic cell conducts perfectly by itself, so each one's conductivity, as a mean over directions, was summed with an added scattering rate η of 0.1 to 0.5 eV (a Lorentzian's half width), and fitted to 1/(ρ + aη) + cη. The result is the cells' mean ρ, and the extrapolation is our own. The atoms are at rest, so it leaves out phonons, as well as grain boundaries, surfaces, spin–orbit coupling and localisation beyond the cell.", "structures found by": "Three supercells of different shapes each had 70 Cu and 140 Al sites. In each, 6 F atoms were put at random, but at least 2.45 Å apart, on images of one place. That place is the lowest that the learned potential PET-MAD found for a lone one, by relaxing it from 8 holes and points between neighbours. Each cell was shaken and relaxed on PET-MAD, and PBEsol then relaxed its atoms and its cell. The disorder is frozen in, and wasn't annealed. We didn't calculate whether the crystal would hold so much, or would hold it in this form, so a real film may instead have other defects, clusters or a second phase.", "our tests": "We compared about 680 of our results with about 3 defects for each 100 sites, in PBEsol, with the dilute limit by another method and program, which they needn't match exactly. In hosts with ample carriers, about 530 defects with no spin gave a median of 0.99 times that limit, with four fifths between 0.78 and 1.22 times, and all between 0.3 and 2.5. Another 70 weak scatterers, whose limit is under 5 µΩ·cm, gave 0.8 to 2.3 times, and 34 that were run with spin 0.2 to 1.9. In semimetals and other hosts with few carriers, 46 gave 0.1 to 3.3 times. That leaves out the cases that we call unresolved and ten whose guests lay in another place, and no larger amount was compared. The functionals share these errors, so their spread is no bound on them.", "lab check": "This method narrowly passed its lab check on crystals. r²SCAN (or PBEsol, for three with moments) was off by a factor of 1.32 on average, where our limit for passing is 1.35, against the measured residual resistivities of 21 crystals with 2 to 26% of vacancies or solutes. It gave 0.6 to 1.3 times the measured value, but 3.5 times for one nitride whose perfect crystal is unstable. It put in the right order all ten pairs that differ only in amount, and whose measured values differ by over 20%. None had interstitials or exchanged atoms, and none was of NiAl, TiN, Ru, Mo, Rh or Ir.", "doubts": ["Some of these results are doubtful; see the notes after them."], "results": {"r²SCAN": {"the residual resistivity, in µΩ·cm": 12.5, "the same from each cell alone, µΩ·cm": [16.1, 8.7, 12.6], "the same from η of 0.2 to 0.6 eV, µΩ·cm": 13.7, "the same for the perfect crystal, which should give zero, µΩ·cm": 0.8, "states at the Fermi level, per eV and atom": 0.31, "the perfect crystal's states there": 0.29}, "PBEsol": {"the residual resistivity, in µΩ·cm": 11.5, "the same from each cell alone, µΩ·cm": [14.7, 8.3, 11.6], "the same from η of 0.2 to 0.6 eV, µΩ·cm": 12.6, "the same for the perfect crystal, which should give zero, µΩ·cm": 0.7, "states at the Fermi level, per eV and atom": 0.33, "the perfect crystal's states there": 0.31}, "LDA": {"the residual resistivity, in µΩ·cm": 11.1, "the same from each cell alone, µΩ·cm": [14.1, 8.1, 11.1], "the same from η of 0.2 to 0.6 eV, µΩ·cm": 12.1, "the same for the perfect crystal, which should give zero, µΩ·cm": 0.7, "states at the Fermi level, per eV and atom": 0.33, "the perfect crystal's states there": 0.31}}, "the methods' range, as % of their mean": 12, "the resistivity over the number of defects for each 100 of all the sites, µΩ·cm": {"r²SCAN": 4.4, "PBEsol": 4.0, "LDA": 3.9}, "each element's rough share of the states at the Fermi level within the atoms' spheres, in r²SCAN, %": {"Cu": 55, "Al": 45, "F": 0}, "the relaxed cells, in PBEsol": {"density, g/cm³": 4.45, "the perfect crystal's density, g/cm³": 4.5, "swelling over the perfect crystal with as many sites, % by volume (unsure by 0.5 points or more)": 2.4, "a guest's mean number of host atoms within 1.25 times its distance from the second nearest": {"Al": 2.0}, "the largest principal strain of any cell against the perfect crystal, at equal volumes, % (unsure by up to 2 points)": 1.6, "rms move of the atoms from their sites, Å": 0.12, "shortest and typical distance from an atom of the first element to the nearest of the second, Å": {"F–F": [4.01, 4.98], "F–Cu": [3.13, 3.23], "F–Al": [1.78, 1.79], "Cu–Cu": [2.41, 2.44], "Cu–Al": [2.46, 2.51], "Al–Al": [2.64, 2.72]}}, "the first cell": {"vectors, Å": [[-12.046, -6.0, 4.858], [-6.06, 12.059, -4.875], [-3.024, -9.074, -12.267]], "atoms, Å": [["F", -15.07, -6.03, -9.84], ["F", -15.09, 0.02, -2.53], ["F", -12.07, -9.02, -7.37], ["F", -15.08, -12.09, -7.83], ["F", -6.06, -3.04, -9.74], ["F", -12.06, -3.01, 0.42], ["Al", -17.15, -2.02, -9.81], ["Al", -16.13, -7.01, -7.35], ["Al", -16.35, -4.77, -9.83], ["Al", -17.14, -3.98, -7.33], ["Al", -14.11, 0.94, -12.26], ["Al", -13.01, -3.96, -9.85], ["Al", -13.04, -2.07, -12.28], ["Al", -14.14, -0.96, -9.83], ["Al", -5.08, -8.11, -9.71], ["Al", -10.04, -0.98, -12.26], ["Al", -10.04, 0.94, -14.68], ["Al", -11.13, 2.04, -12.23], ["Al", -14.11, -5.02, -7.31], ["Al", -13.05, -10.03, -4.77], ["Al", -13.36, -7.74, -7.32], ["Al", -14.08, -6.99, -4.83], ["Al", -11.11, -2.06, -9.82], ["Al", -9.98, -6.97, -7.38], ["Al", -10.05, -5.09, -9.84], ["Al", -11.11, -3.98, -7.37], ["Al", -8.11, 0.94, -12.21], ["Al", -7.33, -4.31, -9.79], ["Al", -7.07, -2.03, -12.3], ["Al", -8.13, -0.96, -9.78], ["Al", -8.08, -5.07, -7.28], ["Al", -13.05, 2.04, -9.83], ["Al", -7.0, -8.1, -7.36], ["Al", -8.09, -6.99, -4.91], ["Al", -4.79, -1.77, -9.73], ["Al", -10.05, 5.04, -12.2], ["Al", -3.97, -5.13, -9.69], ["Al", -5.07, -4.01, -7.21], ["Al", -11.08, -8.06, -4.85], ["Al", -16.05, -0.96, -7.38], ["Al", -16.07, 0.97, -9.75], ["Al", -17.16, 2.07, -7.37], ["Al", -14.13, 0.95, -7.41], ["Al", -13.02, -3.97, -4.92], ["Al", -13.03, -2.06, -7.42], ["Al", -14.1, -0.96, -5.05], ["Al", -11.13, 3.95, -9.77], ["Al", -10.01, -0.97, -7.39], ["Al", -10.03, 0.96, -9.82], ["Al", -11.11, 2.06, -7.39], ["Al", -2.07, -5.1, -7.29], ["Al", -7.02, 2.05, -9.78], ["Al", -19.07, -2.07, -7.35], ["Al", -8.11, 5.05, -9.78], ["Al", -11.11, -2.04, -4.96], ["Al", -10.0, -6.98, -2.49], ["Al", -10.01, -5.07, -4.92], ["Al", -11.1, -3.96, -2.53], ["Al", -8.11, 0.96, -7.34], ["Al", -7.0, -3.98, -4.9], ["Al", -7.03, -2.03, -7.26], ["Al", -8.1, -0.94, -4.89], ["Al", -17.13, -2.03, -4.98], ["Al", -4.01, -0.98, -7.25], ["Al", -16.03, -5.04, -4.91], ["Al", -5.1, 2.02, -7.34], ["Al", -5.08, -2.06, -4.85], ["Al", -10.03, 5.07, -7.36], ["Al", -3.97, -5.09, -4.86], ["Al", -5.07, -3.97, -2.45], ["Al", -14.12, -5.05, -2.54], ["Al", -19.07, 2.07, -4.9], ["Al", -13.01, -8.07, -2.44], ["Al", -2.07, -0.99, -4.86], ["Al", -17.14, 3.99, -4.94], ["Al", -16.36, -1.25, -2.48], ["Al", -16.07, 1.0, -5.02], ["Al", -17.17, 2.09, -2.49], ["Al", -8.07, -5.06, -2.49], ["Al", -13.04, 2.06, -5.03], ["Al", -13.03, 3.98, -7.36], ["Al", -14.11, 5.06, -4.95], ["Al", -13.82, 1.28, -2.54], ["Al", -13.3, -4.24, -0.07], ["Al", -13.0, -2.06, -2.57], ["Al", -14.17, -0.89, -0.06], ["Al", -11.11, 3.98, -4.93], ["Al", -10.0, -0.94, -2.59], ["Al", -10.01, 0.97, -4.96], ["Al", -11.08, 2.09, -2.52], ["Al", -8.11, 6.99, -7.32], ["Al", -7.0, 2.07, -4.9], ["Al", -7.04, 3.96, -7.35], ["Al", -8.11, 5.08, -4.91], ["Al", -10.84, -1.78, -0.12], ["Al", -16.03, 5.02, -2.49], ["Al", -9.94, -5.11, -0.15], ["Al", -10.64, -4.4, 2.41], ["Al", -8.07, 0.99, -2.48], ["Al", -6.97, -3.97, -0.08], ["Al", -6.99, -2.05, -2.48], ["Al", -8.06, -0.93, -0.05], ["Al", -5.09, 3.99, -4.84], ["Al", -3.97, -0.96, -2.45], ["Al", -4.02, 0.95, -4.89], ["Al", -5.09, 2.05, -2.44], ["Al", -2.07, 0.93, -2.43], ["Al", -7.02, 8.09, -4.89], ["Al", -7.03, 9.99, -7.3], ["Al", -2.06, -0.99, 0.01], ["Al", -14.06, 6.99, -2.47], ["Al", -13.07, 2.06, -0.08], ["Al", -13.02, 4.03, -2.5], ["Al", -17.11, -4.02, -12.34], ["Al", -5.06, -2.04, -0.01], ["Al", -10.01, 5.09, -2.51], ["Al", -10.03, 7.0, -4.9], ["Al", -11.12, 8.12, -2.47], ["Al", -14.11, -5.06, -12.39], ["Al", -13.02, -10.06, -9.92], ["Al", -10.0, 1.01, -0.13], ["Al", -13.79, -7.31, -9.91], ["Al", -8.11, 7.01, -2.44], ["Al", -6.99, 2.08, -0.05], ["Al", -7.01, 3.99, -2.48], ["Al", -11.12, -3.98, -12.29], ["Al", -17.13, 4.0, -0.01], ["Al", -4.06, 5.09, -2.44], ["Al", -16.1, 1.03, 0.02], ["Al", -8.13, -0.97, -14.7], ["Al", -11.06, -8.09, -9.92], ["Al", -16.04, -1.0, -12.26], ["Al", -10.0, -11.09, -9.91], ["Al", -10.78, -10.31, -7.39], ["Al", -8.11, -5.07, -12.3], ["Al", -7.0, -10.03, -9.83], ["Al", -4.01, 0.96, 0.0], ["Al", -8.1, -7.04, -9.81], ["Al", -17.19, -8.04, -9.85], ["Al", -4.28, -7.32, -12.2], ["Al", -13.42, -1.63, 2.42], ["Al", -5.14, -3.96, -12.22], ["Al", -13.86, -10.86, -7.34], ["Al", -19.1, -3.96, -9.81], ["Al", -19.01, -2.13, -12.17], ["Al", -20.16, -0.98, -9.75], ["Cu", -18.13, -6.01, -8.59], ["Cu", -6.08, 0.0, -10.98], ["Cu", -15.07, -3.02, -11.07], ["Cu", -15.08, -3.01, -8.61], ["Cu", -12.09, -0.02, -13.48], ["Cu", -12.08, -0.02, -11.05], ["Cu", -15.09, -9.09, -6.09], ["Cu", -15.09, -9.05, -3.61], ["Cu", -12.05, -6.02, -8.61], ["Cu", -12.04, -6.02, -6.13], ["Cu", -9.08, -3.01, -11.04], ["Cu", -9.07, -3.02, -8.57], ["Cu", -9.04, -9.03, -6.14], ["Cu", -15.08, 3.02, -8.59], ["Cu", -6.04, -6.05, -8.53], ["Cu", -6.03, -6.06, -6.09], ["Cu", -18.11, -0.02, -8.55], ["Cu", -18.12, 0.01, -6.14], ["Cu", -15.08, -3.01, -6.17], ["Cu", -15.08, -3.0, -3.73], ["Cu", -12.08, 0.01, -8.62], ["Cu", -12.05, 0.0, -6.21], ["Cu", -9.08, 3.0, -11.0], ["Cu", -9.07, 3.0, -8.57], ["Cu", -12.05, -6.02, -3.69], ["Cu", -12.05, -6.02, -1.26], ["Cu", -9.07, -3.01, -6.14], ["Cu", -9.04, -3.01, -3.72], ["Cu", -6.07, 0.0, -8.53], ["Cu", -6.05, 0.01, -6.09], ["Cu", -6.03, -6.03, -3.68], ["Cu", -12.07, 6.03, -6.14], ["Cu", -3.01, -3.03, -6.05], ["Cu", -3.02, -3.03, -3.64], ["Cu", -6.07, 6.03, -8.57], ["Cu", -6.07, 6.04, -6.11], ["Cu", -15.09, 3.03, -6.18], ["Cu", -15.1, 3.04, -3.75], ["Cu", -15.07, -2.99, -1.26], ["Cu", -3.07, 3.0, -3.66], ["Cu", -12.06, 0.02, -3.78], ["Cu", -12.07, 0.0, -1.33], ["Cu", -9.07, 3.02, -6.14], ["Cu", -9.05, 3.03, -3.72], ["Cu", -12.04, -6.06, 1.19], ["Cu", -12.04, -6.05, 3.65], ["Cu", -9.03, -3.01, -1.3], ["Cu", -8.99, -3.02, 1.15], ["Cu", -6.04, 0.0, -3.67], ["Cu", -6.03, 0.0, -1.25], ["Cu", -9.08, 9.05, -6.09], ["Cu", -9.07, 9.05, -3.66], ["Cu", -15.11, 3.04, -1.28], ["Cu", -18.12, -6.02, -11.07], ["Cu", -12.07, 6.05, -3.72], ["Cu", -12.05, 6.06, -1.27], ["Cu", -12.07, 0.05, 1.14], ["Cu", -15.08, -9.04, -8.62], ["Cu", -9.04, 3.05, -1.29], ["Cu", -12.05, -6.02, -11.11], ["Cu", -6.09, 6.05, -3.66], ["Cu", -9.1, -3.03, -13.49], ["Cu", -12.03, -12.08, -8.63], ["Cu", -12.06, -12.07, -6.13], ["Cu", -9.04, -9.06, -11.08], ["Cu", -9.04, -9.05, -8.61], ["Cu", -3.06, 3.0, -1.21], ["Cu", -6.03, -6.06, -11.0], ["Cu", -9.08, 2.97, -15.88], ["Cu", -9.08, 2.97, -13.43]]}, "notes_on_the_results": {"doubts": ["In r²SCAN, PBEsol and LDA the cells differ so much that the value is over 15% unsure."]}, "run_times": ["relaxations with the learned potential PET-MAD, and not DFT, 5 runs (55 to 216 atoms): 41 to 62 s each on 4 vCPUs (AMD EPYC, Intel Xeon).", "PBEsol relaxation, in VASP, 5 runs (210 to 216 atoms): 1,087 to 5,722 s each on 32 vCPUs (AMD EPYC, Intel Xeon).", "r²SCAN single point with optical matrix elements, in VASP, 6 runs (210 to 216 atoms): 1,583 to 3,104 s each on 32 vCPUs (AMD EPYC).", "PBEsol single point with optical matrix elements, in VASP, 6 runs (210 to 216 atoms): 1,181 to 2,223 s each on 32 vCPUs (AMD EPYC, Intel Xeon).", "LDA single point with optical matrix elements, in VASP, 6 runs (210 to 216 atoms): 894 to 2,648 s each on 32 vCPUs (AMD EPYC, Intel Xeon)."]}